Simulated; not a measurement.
{"formula": "SrLaAgSeS2", "space_group": "Cmcm", "property": "refractive index and optical absorption", "method": {"name": "r²SCAN+rVV10 by independent particles, moved to HSE06's gap, without excitons, local fields, phonons or spin–orbit coupling", "program": "dft", "known_error": "In our tests on 54 crystals with direct gaps over 1.2 eV, it missed the refractive index measured below the gap by 3% on average, while Abbe numbers were about a quarter too high, and absorption near the edge was often only half the measured."}, "notes": ["r²SCAN+rVV10 misplaces the f levels of La, so the transitions from or to them are unreliable.", "The onsets share the error of HSE06's gap. In our tests on 80 compounds of Cu or Ag, HSE06 missed the measured gap by 0.35 eV on average, and was usually too narrow.", "Coordinates of k are in the reciprocal axes of the conventional cell.", "The remaining notes are on the crystal's structure and ground state.", "r²SCAN+rVV10 puts Cu's and Ag's filled d levels too high, so such a compound's gap is typically 0.6 to 1.1 eV too narrow, and can close."], "values": {"refractive_index_at_long_wavelengths": 2.43, "electronic_permittivity": 5.93, "refractive_index_at_589_nm": 2.59, "refractive_index_at_589_nm_by_polarisation": {"along a": 2.63, "along b": 2.57, "along c": 2.59}, "birefringence_at_long_wavelengths": 0.054, "birefringence_at_589_nm": 0.06, "abbe_number": null, "onset_of_direct_absorption_at_1_per_μm_eV": 3.08, "onset_above_band_gap_eV": 0.46, "onset_of_direct_absorption_at_10_per_μm_eV": 3.77, "direct_absorption_at_589_nm_per_μm": 0, "efficiency_of_an_ideal_solar_cell_0.5_μm_thick_by_direct_absorption_percent": 4.4}, "structure": {"cell": {"a": 4.162, "b": 13.539, "c": 11.029}, "sites": [["Ag", "4c", 0, 0.4778, 0.25], ["Sr", "4c", 0, 0.7649, 0.25], ["La", "4a", 0, 0, 0], ["Se", "4c", 0, 0.0979, 0.25], ["S", "8f", 0, 0.3621, 0.0721]], "relaxed_in": "r²SCAN+rVV10", "starting_structure": "a calculated one from the Open Quantum Materials Database"}, "ground_state": {"method": "r²SCAN+rVV10", "program": "dft", "energy_above_hull_meV_per_atom": 67, "magnetic_order": "none"}, "notes_on_the_results": {"notes": ["Every transition is moved up by 0.48 eV, which makes the least direct gap 2.75 eV, as in HSE06. The band gap in HSE06 is 2.61 eV, and without phonons nothing is absorbed between the two.", "The transition across r²SCAN+rVV10's least direct gap, at the zone-boundary point k = (0, 1, 0), is weak: its Kane energy 2|p|²/m is 0.10 eV, as a mean over polarisations (0.01 along a, 0.00 along b and 0.28 along c). That is summed over the 2 transitions within about 0.03 eV of the lowest. The first transition at that point whose mean Kane energy is 1 eV or more lies 1.20 eV higher.", "Direct absorption that is under 1 per μm, but can still matter in a thick piece, begins at the least direct gap of 2.75 eV.", "Some polarisation reaches 1 per μm at 2.91 eV, and at 3.28 eV all of them do, a spread of 0.37 eV. By axis, it is first reached at 2.91 eV along a, 3.05 eV along b and 3.28 eV along c. In between, the strongest absorption falls back to 1.1 per μm, at 3.04 eV.", "Up to 10 eV, the mean ε₂, smoothed, has peaks of 9.8 at 4.3 eV, 7.3 at 5.7 eV and 7.3 at 7.0 eV.", "The mean index rises by 0.1408 from 656 to 486 nm, for an Abbe number of 11.3, which doesn't count, since the crystal absorbs at or near those wavelengths.", "Sunlight (AM1.5G) offers 4.9 mA/cm² above the band gap of 2.61 eV, of which a film 500 nm thick on a mirror, with no reflection at its front, absorbs 2.1 by direct transitions. With only the radiative loss of a perfect absorber with that gap, a film's efficiency would be 4.4%."]}, "run_times": {"this_property": ["HSE06 single point with band energies (12 atoms, 48 k-points, bands at 1 k-point): 43 s on 16 vCPUs (AMD EPYC).", "r²SCAN+rVV10 single point with independent-particle optics, 2 runs (12 atoms, 81 k-points): 33 s (1 k-point for the optics, 56 empty bands) and 11 min (91 empty bands) on 4 vCPUs (AMD EPYC).", "Together these used 58 vCPU-minutes."]}}